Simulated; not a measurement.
{"conductor": "Ir (fcc)", "boundary": "Σ9 (221)[1-10] symmetric tilt boundary", "disorientation_deg": 38.9, "guest": "P", "series": ["The resistance that guests add to the Σ9 (221)[1-10] symmetric tilt boundary of Ir (fcc)", "The resistance that P adds to conductors' grain boundaries"], "method": "Landauer transmission at zero bias between two semi-infinite perfect crystals, from plane-wave PAW DFT in our DFT code, in r²SCAN, PBEsol, LAK (the meta-GGA of Lebeda, Aschebrock and Kümmel) and PBEsol+SOC (with spin–orbit coupling), all on one structure. The junction's potential comes from a slab of 77 atoms, with about 15 Å or more of each crystal, k-points that span 38 Å or more, a Gaussian smearing of 0.1 eV and no search for lower electronic states. Each crystal's potential comes from a bulk run of its own. The plane waves fade out smoothly around 570 eV in r²SCAN, 330 eV in PBEsol, 570 eV in LAK and 330 eV in PBEsol+SOC. The conductance per area, G, is averaged over the electrons' energies at 300 K, with the atoms at rest, and is summed over 769 inequivalent k-points in r²SCAN, which the program refined. With G₁ and G₂ the perfect crystals' ballistic conductances, the specific resistance is 1/G − (1/G₁ + 1/G₂)/2, a formula that takes the arriving electrons' directions to be randomised. 1 fΩ m² is 10⁻¹⁵ Ω m². Those sizes and methods are of the cell with 4.51 guests per nm². The clean boundary has the same cutoffs, in its own repeat.", "structure_found_by": "The clean boundary is flat, ordered and at 0 K. 1,811 trials on interatomic potentials, ranked by the learned potential PET-MAD, proposed its forms. r²SCAN relaxed the best in a periodic bicrystal, whose boundaries are about 12 Å apart, and this is the lowest that ended soundly, or the simplest that ties with it. It was then set between two perfect crystals at r²SCAN's lattice, which were held at the offset of that bicrystal's grains, and r²SCAN relaxed the 20 Å between them again, in a slab with about 7 Å or more of each. At 1.13 guests per nm², a learned potential proposed the guest's sites, r²SCAN relaxed 7 of them, and the lowest sound one was taken. Each denser cell starts from that site in a smaller repeat, with no new search, so it needn't be the lowest form at its coverage, and whether it would form wasn't calculated. Every cell was relaxed as a bicrystal with guests at one of its two boundaries, whose grains could part and slide, and then between perfect crystals as the clean one was. The guests are an ordered array, and not a random one. The dilute guest had no moment over 0.1 μB, so no cell has spin.", "tests": "On 15 ordered grain boundaries in 11 conductors, 25 Å of each crystal in the slab changed the resistance by at most 0.5%. Relaxing a region about 10 Å thicker around each of those boundaries changed its resistance by at most 2%. As a second code, SIESTA with TBtrans repeated 200 of our smaller ordered boundaries in PBEsol, on the same structures and by the same formula. Of those, 95 had a guest, and 183 were drawn at random. It gave no result on 2 more. Our DFT code's whole resistance differed from SIESTA's by a median 1.3%, and by at most 20%. In seven null tests, in which the guest was the host's own atom in a shaken supercell, the resistance came within 1.5% of the clean boundary's, and our margin for a real change is twice that. Without the refined run, what the guests add in the main method moved by a median 0.2% of the clean boundary's resistance, and by at most 3%, in 51 cells of 19 cases. A null test at copper's coherent twin was then 3.6% off, so without that run the margin is 7% at a boundary that reflects under a tenth.", "lab_check": "We found no usable measurement of what a known amount of an impurity adds to a boundary's resistance. On elemental metals' clean boundaries this method missed its lab check, as in earlier studies, since real polycrystals resisted up to several times as much.", "the_dilute_site": {"about": "In r²SCAN, PBEsol and RPBE, on r²SCAN's structures, scaled to each method's lattice, at a fixed length and at 0 K. A negative energy favours the boundary over the guest's lowest site in the bulk. In 20 tests, twice the area moved such an energy by about 0.04 eV on average (3 to 6% of the mean size), and by 0.2 eV at most. The lab check above isn't of these energies.", "sort": "an added atom", "distance_from_the_boundary's_plane_A": 0.46, "segregation_energy_eV": {"r²SCAN": -2.12, "PBEsol": -2.01, "RPBE": -1.92}}, "by_coverage": [{"guests_per_nm2": 1.13, "guests'_spacing_along_their_rows_and_between_those_A": [9.8, 9.0], "doubts": ["Some of these results are doubtful; see the notes after them."], "results": {"r²SCAN": {"specific_resistance_fOhm_m2": 0.664, "conductance_per_fOhm_m2": 0.8516, "perfect_crystal's_ballistic_conductance_per_fOhm_m2": 1.96, "percent_of_channels_reflected": 56.5, "program's_estimate_of_the_k_sum's_error_in_the_conductance_percent": 0.9}, "PBEsol": {"specific_resistance_fOhm_m2": 0.641, "conductance_per_fOhm_m2": 0.8715, "perfect_crystal's_ballistic_conductance_per_fOhm_m2": 1.98, "percent_of_channels_reflected": 55.9, "program's_estimate_of_the_k_sum's_error_in_the_conductance_percent": 0.9}, "LAK": {"specific_resistance_fOhm_m2": 0.703, "conductance_per_fOhm_m2": 0.8185, "perfect_crystal's_ballistic_conductance_per_fOhm_m2": 1.93, "percent_of_channels_reflected": 57.5, "program's_estimate_of_the_k_sum's_error_in_the_conductance_percent": 0.9}, "PBEsol+SOC": {"specific_resistance_fOhm_m2": 0.693, "conductance_per_fOhm_m2": 0.815, "perfect_crystal's_ballistic_conductance_per_fOhm_m2": 1.87, "percent_of_channels_reflected": 56.5, "program's_estimate_of_the_k_sum's_error_in_the_conductance_percent": 0.9}}, "clean_boundary's_specific_resistance_fOhm_m2": {"r²SCAN": 0.634, "PBEsol": 0.61, "LAK": 0.674, "PBEsol+SOC": 0.672}, "added_resistance_fOhm_m2": {"r²SCAN": 0.029, "PBEsol": 0.031, "LAK": 0.029, "PBEsol+SOC": 0.022}, "added_as_percent_of_the_clean": {"r²SCAN": 5, "PBEsol": 5, "LAK": 4, "PBEsol+SOC": 3}, "agreement": "All 4 methods with a value have it raise the resistance, by 3% to 5%.", "in_r²SCAN": {"guest's_neighbours_within_1.25_times_its_shortest_bonds_A": {"Ir": [2.21, 2.27, 2.27, 2.33, 2.43, 2.43, 2.65, 2.65]}, "widening_over_the_clean_boundary_A": 0.11, "grains'_slide_from_the_start_A": 0.02, "largest_change_in_a_distance_under_3.5_A_from_the_start_A": 0.04, "guest's_Bader_charge_e": 0.34}, "notes_on_the_results": {"doubts": ["In r²SCAN and PBEsol and LAK and PBEsol+SOC this cell or the clean one lacks the second, refined self-consistent run, so their difference is less sure."]}}, {"guests_per_nm2": 2.25, "guests'_spacing_along_their_rows_and_between_those_A": [5.4, 8.2], "doubts": ["Some of these results are doubtful; see the notes after them."], "results": {"r²SCAN": {"specific_resistance_fOhm_m2": 0.698, "conductance_per_fOhm_m2": 0.8276, "perfect_crystal's_ballistic_conductance_per_fOhm_m2": 1.96, "percent_of_channels_reflected": 57.8, "program's_estimate_of_the_k_sum's_error_in_the_conductance_percent": 0.9}, "PBEsol": {"specific_resistance_fOhm_m2": 0.671, "conductance_per_fOhm_m2": 0.85, "perfect_crystal's_ballistic_conductance_per_fOhm_m2": 1.98, "percent_of_channels_reflected": 57.0, "program's_estimate_of_the_k_sum's_error_in_the_conductance_percent": 0.8}, "LAK": {"specific_resistance_fOhm_m2": 0.739, "conductance_per_fOhm_m2": 0.795, "perfect_crystal's_ballistic_conductance_per_fOhm_m2": 1.93, "percent_of_channels_reflected": 58.8, "program's_estimate_of_the_k_sum's_error_in_the_conductance_percent": 0.9}, "PBEsol+SOC": {"specific_resistance_fOhm_m2": 0.713, "conductance_per_fOhm_m2": 0.802, "perfect_crystal's_ballistic_conductance_per_fOhm_m2": 1.87, "percent_of_channels_reflected": 57.2, "program's_estimate_of_the_k_sum's_error_in_the_conductance_percent": 0.9}}, "clean_boundary's_specific_resistance_fOhm_m2": {"r²SCAN": 0.634, "PBEsol": 0.61, "LAK": 0.674, "PBEsol+SOC": 0.672}, "added_resistance_fOhm_m2": {"r²SCAN": 0.064, "PBEsol": 0.06, "LAK": 0.065, "PBEsol+SOC": 0.042}, "added_as_percent_of_the_clean": {"r²SCAN": 10, "PBEsol": 10, "LAK": 10, "PBEsol+SOC": 6}, "agreement": "All 4 methods with a value have it raise the resistance, by 6% to 10%.", "in_r²SCAN": {"guest's_neighbours_within_1.25_times_its_shortest_bonds_A": {"Ir": [2.22, 2.28, 2.28, 2.36, 2.43, 2.43, 2.63, 2.63]}, "widening_over_the_clean_boundary_A": 0.21, "grains'_slide_from_the_start_A": 0.07, "largest_change_in_a_distance_under_3.5_A_from_the_start_A": 0.21, "guest's_Bader_charge_e": 0.3}, "notes_on_the_results": {"doubts": ["In r²SCAN and PBEsol and LAK and PBEsol+SOC this cell or the clean one lacks the second, refined self-consistent run, so their difference is less sure."]}}, {"guests_per_nm2": 4.51, "guests'_spacing_along_their_rows_and_between_those_A": [2.7, 8.2], "doubts": ["Some of these results are doubtful; see the notes after them."], "results": {"r²SCAN": {"specific_resistance_fOhm_m2": 0.695, "conductance_per_fOhm_m2": 0.8287, "perfect_crystal's_ballistic_conductance_per_fOhm_m2": 1.95, "percent_of_channels_reflected": 57.6, "program's_estimate_of_the_k_sum's_error_in_the_conductance_percent": 0.8}, "PBEsol": {"specific_resistance_fOhm_m2": 0.669, "conductance_per_fOhm_m2": 0.8507, "perfect_crystal's_ballistic_conductance_per_fOhm_m2": 1.97, "percent_of_channels_reflected": 56.9, "program's_estimate_of_the_k_sum's_error_in_the_conductance_percent": 0.8}, "LAK": {"specific_resistance_fOhm_m2": 0.735, "conductance_per_fOhm_m2": 0.7971, "perfect_crystal's_ballistic_conductance_per_fOhm_m2": 1.92, "percent_of_channels_reflected": 58.6, "program's_estimate_of_the_k_sum's_error_in_the_conductance_percent": 0.8}, "PBEsol+SOC": {"specific_resistance_fOhm_m2": 0.721, "conductance_per_fOhm_m2": 0.7972, "perfect_crystal's_ballistic_conductance_per_fOhm_m2": 1.87, "percent_of_channels_reflected": 57.5, "program's_estimate_of_the_k_sum's_error_in_the_conductance_percent": 0.9}}, "clean_boundary's_specific_resistance_fOhm_m2": {"r²SCAN": 0.634, "PBEsol": 0.61, "LAK": 0.674, "PBEsol+SOC": 0.672}, "added_resistance_fOhm_m2": {"r²SCAN": 0.061, "PBEsol": 0.059, "LAK": 0.061, "PBEsol+SOC": 0.049}, "added_as_percent_of_the_clean": {"r²SCAN": 10, "PBEsol": 10, "LAK": 9, "PBEsol+SOC": 7}, "agreement": "All 4 methods with a value have it raise the resistance, by 7% to 10%.", "in_r²SCAN": {"guest's_neighbours_within_1.25_times_its_shortest_bonds_A": {"Ir": [2.25, 2.3, 2.31, 2.33, 2.41, 2.42, 2.79, 2.79], "P": [2.72, 2.72]}, "widening_over_the_clean_boundary_A": 0.36, "grains'_slide_from_the_start_A": 0.03, "largest_change_in_a_distance_under_3.5_A_from_the_start_A": 0.3, "guest's_Bader_charge_e": 0.35}, "notes_on_the_results": {"doubts": ["In r²SCAN and PBEsol and LAK and PBEsol+SOC this cell or the clean one lacks the second, refined self-consistent run, so their difference is less sure."]}}], "the_boundary": {"about": "In r²SCAN, for the clean boundary in the periodic bicrystal. A bond joins atoms within 3.28 Å. An atom is disturbed if its neighbours lie, as a root mean square, over a tenth of the shortest bond from their places in either grain.", "lattice_constants_A": [3.845, 3.845, 3.845], "energy_J_m2": 1.286, "excess_volume_A3_per_A2": 0.3, "repeat's_area_A2": 22.2, "the_boundary's_plane_is": "a glide plane", "disturbed_atoms_per_nm2": 36.1, "net_bonds_missing_per_nm2": 27.1, "shortest_distances_A": {"bicrystal": {"Ir–Ir": 2.56}, "bulk": {"Ir–Ir": 2.72}}}, "structure_at_4.51_guests_per_nm2": {"guest's_place_among_the_atoms_between_counted_from_0": 15, "repeat_in_the_plane_A": [[2.7188, 0.0, 0.0], [0.0, 8.1564, 0.0]], "lower_crystal": {"fills_the_heights_below_A": 2.712, "vectors_A": [[-2.7188, 0.0, 0.0], [0.0, -8.1564, 0.0], [1.3594, 2.2657, 0.6408]], "atoms_A": [["Ir", 0.679, 2.025, 6.236]]}, "atoms_between_A": [["Ir", 2.039, 7.009, 3.031], ["Ir", 0.679, 1.119, 3.668], ["Ir", 2.039, 3.377, 4.316], ["Ir", 0.679, 5.647, 4.948], ["Ir", 2.039, 7.927, 5.594], ["Ir", 0.679, 2.022, 6.26], ["Ir", 2.039, 4.304, 6.87], ["Ir", 0.679, 6.565, 7.49], ["Ir", 2.038, 0.653, 8.18], ["Ir", 0.679, 2.946, 8.768], ["Ir", 2.038, 5.215, 9.423], ["Ir", 0.679, 7.413, 10.147], ["Ir", 2.038, 1.644, 10.797], ["Ir", 0.679, 3.896, 11.296], ["Ir", 2.039, 5.931, 12.175], ["P", 0.681, 0.21, 12.187], ["Ir", 0.679, 2.268, 13.269], ["Ir", 2.04, 7.937, 13.998], ["Ir", 0.68, 5.642, 14.55], ["Ir", 2.039, 3.411, 15.225], ["Ir", 0.68, 1.163, 15.916], ["Ir", 2.039, 7.014, 16.551], ["Ir", 0.68, 4.781, 17.147], ["Ir", 2.039, 2.517, 17.801], ["Ir", 0.68, 0.227, 18.442], ["Ir", 2.039, 6.126, 19.097], ["Ir", 0.68, 3.87, 19.732], ["Ir", 2.039, 1.605, 20.35], ["Ir", 0.68, 7.496, 21.008], ["Ir", 2.039, 5.23, 21.649], ["Ir", 0.68, 2.954, 22.289]], "upper_crystal": {"fills_the_heights_above_A": 22.609, "vectors_A": [[2.7188, 0.0, 0.0], [0.0, 8.1564, 0.0], [-1.3594, -2.2657, 0.6408]], "atoms_A": [["Ir", 2.039, 6.13, 19.085]]}}, "run_times": ["r²SCAN relaxation between two leads, in our DFT code (52 atoms): 10 s on one H200.", "r²SCAN relaxation of a bicrystal and its third vector, in our DFT code, 4 runs (76 to 153 atoms): 44 to 385 s each on 32 vCPUs (AMD EPYC, AMD EPYC 9755, Intel Xeon).", "r²SCAN relaxation between two leads, in our DFT code, 3 runs (53 to 201 atoms): 86 to 790 s each on 32 vCPUs (AMD EPYC, Intel Xeon).", "r²SCAN transmission in our DFT code, 2 runs (76 to 297 atoms): 50 to 583 s each on one H100.", "PBEsol transmission in our DFT code (297 atoms): 421 s on one H100.", "LAK transmission in our DFT code, 2 runs (76 to 297 atoms): 53 to 541 s each on one H100.", "PBEsol+SOC transmission in our DFT code, 4 runs (76 to 297 atoms): 120 to 2,625 s each on one H100.", "PBEsol transmission in our DFT code, 3 runs (76 to 153 atoms): 538 to 3,216 s each on 32 vCPUs (AMD EPYC 9755, Intel Xeon).", "r²SCAN transmission in our DFT code, 2 runs (77 to 153 atoms): 2,008 to 3,526 s each on 32 vCPUs (AMD EPYC 9755, Intel Xeon).", "LAK transmission in our DFT code, 2 runs (77 to 153 atoms): 1,588 to 4,503 s each on 32 vCPUs (AMD EPYC 9755, Intel Xeon).", "r²SCAN relaxation of a bicrystal and its third vector, in our DFT code, 2 runs (38 to 39 atoms): 33 to 354 s each on 16 vCPUs (Intel Xeon, Intel Xeon Platinum 8375C)."]}